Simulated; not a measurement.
{"formula": "Ga4GeSb2Te", "space_group": "I-42m", "property": "point defect", "of": {"defect": "Sb vacancy"}, "method": {"name": "DD-RSH-CAM supercell at one k-point, with the atoms held where r²SCAN+rVV10 left them after a search in PBEsol, and corrected for its size", "program": "VASP 6.6.1, with our DFT code for the band gap and the permittivities, and pydefect 0.10.1 for the correction", "known_error": "Seven anion vacancies' levels were 0.2 eV from measured ones on average."}, "notes": ["Charges from +3 to −3 were calculated, in a supercell of 48 atoms whose images lie 11.3 Å apart. There, at one mean-value k-point, away from Γ, VASP relaxed 20 defect structures with PBEsol, and then, with r²SCAN+rVV10, the best at each charge that the defect held. A relaxation stops, often at its first step in the second functional, once it is predicted to gain under 4 meV more in the first or 8 meV in the second, and that gain is counted. One that runs out of steps may have up to 50 meV left. The size correction (after Kumagai and Oba) uses a static permittivity of 16.1 to 16.5 by axis.", "Only the nearest neighbours are listed, so longer bonds may be left out.", "The remaining notes are on the crystal's structure and ground state.", "The ground state's two gaps alone don't show whether spin–orbit coupling has inverted the bands.", "Without spin–orbit coupling, a narrow gap in r²SCAN+rVV10 of a compound of Sb, Te, Hg or Tl can be too wide as well as too narrow.", "With spin–orbit coupling a gap in r²SCAN+rVV10 is usually too narrow, unless the bands are inverted, so it needn't be nearer the real one than the gap without."], "caution": "Some of these results are doubtful; see the notes after them.", "values": {"host_band_gap_eV": 0.92, "stable_charges": [1, -1, -3], "further_charges_may_be_stable": true, "transition_levels": [{"charges": "+1/-1", "above_valence_band_eV": 0.43, "below_conduction_band_eV": 0.49}, {"charges": "-1/-3", "above_valence_band_eV": 0.91, "below_conduction_band_eV": 0.02}]}, "structure": {"cell": {"a": 6.022, "c": 12.047}, "sites": [["Ga", "8i", 0.228, 0.228, 0.1223], ["Ge", "2a", 0, 0, 0], ["Sb", "4d", 0, 0.5, 0.25], ["Te", "2b", 0, 0, 0.5]], "relaxed_in": "r²SCAN+rVV10", "starting_structure": "a calculated one, made by putting other elements into a structure from the Materials Project or the Crystallography Open Database and relaxing it with the learned potential PET-OMat"}, "ground_state": {"method": "r²SCAN+rVV10", "program": "our DFT code", "energy_above_hull_meV_per_atom": 5, "magnetic_order": "none"}, "notes_on_the_results": {"notes": ["VASP then ran DD-RSH-CAM on five of the defect's structures and on the perfect cell, with the atoms held. Those are the states that were stable in r²SCAN or might become so, and the hybrid hasn't tested any other charge. The valence-band top is the perfect cell's highest level, moved by r²SCAN's step from its k-point to the true top, and the gap of 0.9 eV is DD-RSH-CAM's by our DFT code. These values leave out spin–orbit coupling, which narrows the ground state's gap by 0.19 eV. DD-RSH-CAM's share of exact exchange falls from 100% at short range to 7% at long range, which is the inverse of the crystal's electronic permittivity, and is half way between at 0.4 Å.", "As the Fermi level rises through the gap, the defect's charge goes from +1 to −1, then −3. (+1/−1) lies 0.43 eV above the valence-band top and 0.49 eV below the conduction-band bottom. It takes more than one electron at once (negative U), and there the charge 0 lies 0.15 eV higher. (−1/−3) lies 0.91 eV above the valence-band top and 0.02 eV below the conduction-band bottom. It takes more than one electron at once, but there the charge −2 lies 0.05 eV higher, so near that a negative U isn't shown.", "Counting from the valence-band top, the study from r²SCAN+rVV10's energies, in HSE06's gap of 0.9 eV, has (+1/−1) at 0.24 eV; (−1/−2) at 0.71 eV; (−2/−3) at 0.72 eV. That puts (+1/−1) 0.67 eV, (−1/−2) 0.20 eV and (−2/−3) 0.19 eV below HSE06's conduction-band bottom.", "At a charge of +1, its 4 nearest Ga (at first 2.63 Å away) move by up to 0.5 Å outwards and 0.6 Å inwards. At a charge of −1, its 4 nearest Ga (at first 2.63 Å away) move about 0.5 Å inwards. At a charge of −3, one Ga atom nearby moves 1.4 Å towards the site, and then has 2 Ga at 2.58 to 2.69 Å, 1 Ge at 2.60 Å and 1 Sb at 3.01 Å, while 2 other Ga atoms move 0.8 Å towards the site.", "That near the conduction-band bottom, and at so high a charge, (−1/−3) may not lie in the gap at all, given the error of the correction for the cell's size.", "The study in r²SCAN has these doubts, which the hybrid hasn't tested. With the Fermi level at the conduction-band bottom, Ge on Sb's site and a distant vacancy of Ge together cost 1.4 eV less, so there this vacancy may turn into such a pair."]}, "run_times": {"this_property": ["Our DFT code, r²SCAN DFPT permittivity and Born charges with their ground state (8 atoms, 200 k-points, further k-points of its own for the field's response): 1.9 min on 4 vCPUs (AMD EPYC 9R05).", "Our DFT code, RPA@r²SCAN dielectric matrix at one q-point with its ground state (8 atoms, 4 k-points, 911 empty bands, 150 eV screening cutoff): 13 s on 16 vCPUs (AMD EPYC).", "Our DFT code, DD-RSH-CAM single point (8 atoms, 75 k-points): 29 s on 16 vCPUs (AMD EPYC).", "Our DFT code, DD-RSH-CAM's screened stand-in single point with band energies (8 atoms, 75 k-points, bands at 2 k-points): 46 s on 16 vCPUs (AMD EPYC).", "Our DFT code, r²SCAN single point, 2 runs (8 atoms): 8 s (75 k-points) and 9 s (200 k-points) on 4 vCPUs (Intel Xeon).", "Our DFT code, r²SCAN single point with band energies, 3 runs (8 atoms, 5×5×5 k-mesh): from 9 s (bands at 4 k-points) to 20 s (bands at 70 k-points) on 4 vCPUs (Intel Xeon), summing to 39 s.", "Our DFT code, HSE06 single point with band energies (8 atoms, 75 k-points, bands at 1 k-point): 53 s on 16 vCPUs (AMD EPYC).", "Our DFT code, r²SCAN DFPT Γ-point phonons, permittivity and Born charges with their ground state (8 atoms, 200 k-points, further k-points of its own for the field's response): 2.4 min on 16 vCPUs (Intel Xeon).", "pydefect, finite-size charge corrections, 27 runs: 2 to 4 s each on 4 vCPUs (AMD EPYC), summing to 79 s.", "Its runs, timed or not, include those on the perfect crystal, and the semilocal search for the defect's structures."]}}